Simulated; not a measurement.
{"formula": "Sr2As2O7", "space_group": "C2/m", "property": "band gap under pressure", "method": {"name": "r²SCAN, from cells of slightly less and more volume with the shape and atoms relaxed, at 0 K", "program": "dft", "known_error": "In our tests of r²SCAN on nine mostly stiff crystals without moments, the gap's dE/d ln V was on average 1.0 eV from the measured one and its dE/dP 7 meV per GPa, though a soft crystal's error per GPa can be many times that."}, "notes": ["The remaining notes are on the crystal's structure and ground state.", "The gap in r²SCAN is typically 20 to 30% too narrow, by our tests."], "values": {"gap_slope_with_pressure_meV_per_GPa": 49.5, "gap_slope_with_log_volume_eV": -3.59, "least_direct_gap_slope_with_log_volume_eV": -4.03, "hydrostatic_bulk_modulus_GPa": 72.6}, "structure": {"cell": {"a": 7.384, "b": 9.842, "c": 5, "beta": 100.58}, "sites": [["Sr", "4g", 0, 0.3047, 0], ["As", "4i", 0.2199, 0, 0.4143], ["O", "2c", 0, 0, 0.5], ["O", "4i", 0.367, 0, 0.7099], ["O", "8j", 0.2317, 0.1417, 0.2342]], "relaxed_in": "r²SCAN", "starting_structure": "a calculated one, made by putting other elements into a structure from the Materials Project or the Crystallography Open Database and relaxing it with the learned potential PET-OMat"}, "ground_state": {"method": "r²SCAN", "program": "dft", "energy_above_hull_meV_per_atom": 38, "band_gap_eV": 4.32, "magnetic_order": "none"}, "notes_on_the_results": {"notes": ["With 2% less and more volume (steps of 0.02 in ln V), and the shape and atoms relaxed, the pressure changes by +1.49 and −1.41 GPa, which is a bulk modulus of 72.6 GPa. Each 1% of volume changes a by 0.20%, b by 0.44% and c by 0.40%, and the angles too.", "The r²SCAN gap changes by +70 meV when squeezed and by −73 meV when stretched, so dE/d ln V is −3.59 eV and dE/dP is 49.5 meV per GPa.", "The least direct gap changes by +79 meV when squeezed and by −82 meV when stretched, so its dE/d ln V is −4.03 eV and its dE/dP is 55.5 meV per GPa."]}, "run_times": {"this_property": ["r²SCAN relaxation in a fixed cell, 9 runs (11 atoms, 252 k-points): from 9 s (1 step) to 15 s (5 steps) on 16 vCPUs (AMD EPYC), summing to 1.9 min.", "r²SCAN single point with band energies, 3 runs (11 atoms, 48 k-points, bands at 67 k-points): 14 to 15 s each on 4 vCPUs (AMD EPYC), summing to 43 s.", "Together these used 33 vCPU-minutes."]}}